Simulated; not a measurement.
{"formula": "MgNb2Rh3", "space_group": "P4/mmm", "property": "plasma frequency and Fermi velocity", "method": {"name": "r²SCAN", "program": "The DFT code and BoltzTraP2 26.3.1", "known_error": "In our tests on 28 metals, its plasma frequencies missed the measured ones by 13% in the median and were mostly too high, most of all in the magnets Fe and FeSn, at 1.7 and 2.6 times the measured."}, "notes": ["BoltzTraP2 interpolated the bands from 510 irreducible k-points. The sums over the Fermi surface are at 300 K, without spin–orbit coupling. The plasma frequency is Drude's, unscreened. All electrons are taken to have one mean free path λ, which isn't calculated. Correlations that make electrons heavier are left out."], "structure": {"cell": {"a": 2.944, "c": 10.69}, "sites": [["Mg", "1a", 0, 0, 0], ["Nb", "2g", 0, 0, 0.3244], ["Rh", "1d", 0.5, 0.5, 0.5], ["Rh", "2h", 0.5, 0.5, 0.1632]], "relaxed_in": "r²SCAN", "starting_structure": "a calculated one from the Alexandria database"}, "values": {"plasma_frequency_eV": 5.57, "rms_fermi_velocity_1e5_m_per_s": 4.74, "resistivity_times_mean_free_path_1e-16_ohm_m2": 8.32, "lowest_plasma_frequency_eV": 4.95, "highest_plasma_frequency_eV": 5.86, "resistivity_times_mean_free_path_along_best_axis_1e-16_ohm_m2": 7.37, "resistivity_times_mean_free_path_along_worst_axis_1e-16_ohm_m2": 11.2}, "ground_state": {"method": "r²SCAN", "program": "dft", "energy_above_hull_meV_per_atom": 43, "magnetic_order": "none"}, "notes_on_the_results": {"notes": ["The plasma frequency is 5.86 eV in the ab plane and 4.95 along c, with a root mean square of 5.57. On their own k-mesh, these sums have 0.82 states per eV and atom at the Fermi level.", "The resistivity times λ is 7.37 × 10⁻¹⁶ Ω m² in the ab plane and 11.2 along c, with a harmonic mean of 8.32."]}, "run_times": {"this_property": ["r²SCAN single point with band energies, 4 runs (6 atoms, 484 k-points): from 11 s (bands at 84 k-points) to 18 s (bands at 320 k-points) on 4 vCPUs (AMD EPYC), summing to 61 s.", "r²SCAN single point with band energies (6 atoms, 484 k-points, bands at 510 k-points): 8 s on 16 vCPUs (AMD EPYC).", "BoltzTraP2, band interpolation and Boltzmann transport, 3 runs (6 atoms, 8 bands): from 8 s (84 irreducible k-points) to 10 s (510 irreducible k-points) on 4 vCPUs (Intel Xeon), summing to 27 s.", "Together these used 8.0 vCPU-minutes."]}}